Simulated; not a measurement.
{"formula": "Ba2CrTe3", "space_group": "Pnma", "property": "relaxed structure and formation energy", "method": {"name": "r²SCAN+rVV10", "program": "dft"}, "notes": ["A learned potential took the relaxation's first steps, and DFT finished it. No distortion of lower symmetry was looked for, except any that an order of spins or orbitals brings, so the crystal may be unstable against one.", "The values with spin–orbit coupling rest on a further run, with no atom moved and the spins started along c. All the others leave it out.", "The hull is built from a list of measured and predicted phases of these elements, in the same method. Most of those were relaxed by a learned potential and then loosely by DFT, which in a few left the potential's cell as it was.", "In our tests the cohesive energies of 22 transition metals missed by 0.4 eV per atom on average, and a compound carries its elements' errors in proportion.", "The states at the Fermi level are averaged over about 0.1 eV.", "A label such as Ba1 counts that element's sites, in the structure's order.", "The formation energy is relative to bcc Ba, antiferromagnetic bcc Cr and trigonal Te.", "Our list of phases has no other structure of this formula, so none was compared.", "r²SCAN+rVV10 can give a metal moments that are too large, or that the real one lacks, and can choose the wrong order.", "r²SCAN puts the magnetic metals Cr, Fe and Co too low in energy beside many of their compounds, so this crystal's energy above the hull may be too high."], "values": {"formation_energy_eV_per_atom": -1.455, "energy_above_hull_meV_per_atom": 88, "cohesive_energy_eV_per_atom": 4.07, "band_gap_eV": 0.0, "states_at_fermi_level_per_eV_per_atom": 0.45, "unenhanced_sommerfeld_coefficient_mJ_per_K2_per_mol_of_atoms": 1.06, "density_g_per_cm3": 5.45, "volume_Å3_per_atom": 36.02, "magnetic_order": "ferromagnetic", "kind_of_order_is_decided_in_this_method": true, "net_moment_μB_per_formula_unit": 4.0, "formation_energy_with_spin_orbit_eV_per_atom": -1.449, "band_gap_with_spin_orbit_eV": 0.0, "states_at_fermi_level_with_spin_orbit_per_eV_per_atom": 0.46, "dimensions_of_bonding": 3, "is_polar": false, "nearest_neighbours_Å": {"Cr–Te": 2.7, "Ba–Te": 3.42}, "neighbours": {"Ba1": "7 Te at 3.49 to 3.63 Å [1 more Te at 4.42 Å]", "Ba2": "7 Te at 3.42 to 3.62 Å", "Cr": "4 Te (1 at 2.70, 1 at 2.71 and 2 at 2.73 Å) [CrTe₄ tetrahedron, angles 105 to 123°]", "Te1": "1 Cr at 2.70 Å and 5 Ba (2 at 3.49, 1 at 3.51 and 2 at 3.53 Å)", "Te2": "1 Cr at 2.71 Å and 5 Ba (2 at 3.42, 2 at 3.58 and 1 at 3.59 Å)", "Te3": "2 Cr at 2.73 Å (123° apart) and 4 Ba (2 at 3.59, 1 at 3.62 and 1 at 3.63 Å)"}, "shortest_distances_of_other_pairs_Å": {"Ba–Cr": 3.94}, "lowest_mixture_of_other_formulas": [{"formula": "BaTe", "space_group": "Fm-3m", "share_of_atoms": 0.667, "formation_energy_eV_per_atom": -2.114, "structure_is_from": "the Materials Project"}, {"formula": "Cr3Te4", "space_group": "C2/m", "share_of_atoms": 0.292, "formation_energy_eV_per_atom": -0.456, "structure_is_from": "the Materials Project"}, {"formula": "Cr", "share_of_atoms": 0.042}], "energy_above_that_mixture_meV_per_atom": 88}, "structure": {"cell": {"a": 9.648, "b": 4.794, "c": 18.691}, "sites": [["Ba", "4c", 0.092, 0.25, 0.2109], ["Ba", "4c", 0.2483, 0.25, 0.9566], ["Cr", "4c", 0.1244, 0.25, 0.6307], ["Te", "4c", 0.1742, 0.25, 0.773], ["Te", "4c", 0.3791, 0.25, 0.5693], ["Te", "4c", 0.4977, 0.25, 0.1011]], "relaxed_in": "r²SCAN+rVV10", "before_relaxation": {"source": "a guess, made by putting other elements into another crystal's structure, and relaxing or resizing it with learned potentials", "space_group": "Pnma", "cell": {"a": 9.768, "b": 4.784, "c": 19.034}, "sites": [["Ba", "4c", 0.082, 0.25, 0.2105], ["Ba", "4c", 0.2468, 0.25, 0.9569], ["Cr", "4c", 0.1275, 0.25, 0.6331], ["Te", "4c", 0.1837, 0.25, 0.7728], ["Te", "4c", 0.3772, 0.25, 0.5709], ["Te", "4c", 0.4944, 0.25, 0.1016]]}}, "notes_on_the_results": {"notes": ["Through its 7 Te, Ba1 shares faces with 2 Ba, edges with 7 Ba and 4 Cr, and corners with 7 Ba. Through its 7 Te, Ba2 shares edges with 11 Ba and 3 Cr, and corners with 3 Ba and 4 Cr. Through its 4 Te, Cr shares edges with 7 Ba, and corners with 4 Ba and 2 Cr (Cr–Te–Cr 123°).", "The relaxed crystal is itself among the listed phases, one built by analogy with a form of Ba₂MnTe₃."], "on_the_method": {"known_error": "On compounds with a large volume per atom in our tests, it missed measured formation enthalpies by 0.06 eV per atom and volumes by 1.7% on average. Its competing phases and elements may have used any of our builds. Put on one zero, their energies agreed within 0.13 meV per atom in nine of ten, but about one magnetic run in fifty ended in another state."}}, "run_times": {"relaxation_and_ground_state": ["The learned potential PET-OMat, first guess at the structure, which DFT may not use (24 atoms): 12 s on 4 vCPUs (AMD EPYC).", "r²SCAN+rVV10 single point, 14 runs (spin-polarised): from 28 s (24 atoms, 12 k-points) to 4.3 min (96 atoms, 16 k-points, light settings) on 16 vCPUs (Intel Xeon), summing to 18 min.", "r²SCAN+rVV10 relaxation, 3 runs (24 atoms, spin-polarised): from 3.2 min (112 k-points, 4 steps) to 4.3 min (60 k-points, 7 steps) on 16 vCPUs (Intel Xeon), summing to 11 min.", "r²SCAN+rVV10 single point with band energies, 2 runs (24 atoms, 112 k-points, spin-polarised): 2.1 min (bands at 4 k-points) and 3.2 min (bands at 86 k-points) on 16 vCPUs (Intel Xeon).", "r²SCAN+rVV10 single point with density of states (24 atoms, 30 k-points, 240-point k-mesh for the density of states, spin-polarised): 2.1 min on 16 vCPUs (Intel Xeon).", "r²SCAN+rVV10+SOC single point with density of states (24 atoms, 30 k-points, 240-point k-mesh for the density of states): 6.4 min on 16 vCPUs (Intel Xeon).", "Together these used 11 vCPU-hours."]}}